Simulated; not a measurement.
{"formula": "LiBa2AsO", "space_group": "P2_1/m", "property": "band gap", "method": {"name": "HSE06, without phonons or spin–orbit coupling, but for the values that name the coupling", "program": "dft", "known_error": "In our tests on 150 semiconductors to which it gave 1 to 4 eV, HSE06 missed the measured gap by 0.3 eV on average, and was up to about 1 eV too narrow in ionic ones."}, "notes": ["HSE06's band edges were sought on its k-mesh, at points where the ground state's bands lie at or near their edges, and where its own levels pointed to a narrower gap. So a place that symmetry doesn't fix is usually taken from those bands, and is only rough.", "Coordinates of k are in the reciprocal axes of the conventional cell."], "structure": {"cell": {"a": 6.961, "b": 4.332, "c": 8.576, "beta": 107.48}, "sites": [["Li", "2e", 0.0537, 0.25, 0.2497], ["Ba", "2e", 0.6893, 0.25, 0.8867], ["Ba", "2e", 0.7151, 0.25, 0.4601], ["As", "2e", 0.1578, 0.25, 0.8002], ["O", "2e", 0.3322, 0.25, 0.3352]], "relaxed_in": "r²SCAN+rVV10", "starting_structure": "a calculated one from the Alexandria database"}, "values": {"band_gap_eV": 1.62, "gap_type": "indirect, but nearly direct", "valence_top_at": "near k = (0.2, 0, −0.01)", "conduction_bottom_at": "Γ", "least_direct_gap_eV": 1.64, "least_direct_gap_at": "Γ", "band_gap_with_spin_orbit_eV": 1.61}, "ground_state": {"method": "r²SCAN+rVV10", "program": "dft", "energy_above_hull_meV_per_atom": 26, "band_gap_eV": 1.18, "magnetic_order": "none"}, "notes_on_the_results": {"notes": ["At their nearest, the two edges' k-points lie 0.19 Å⁻¹ apart.", "The gap with spin–orbit coupling is HSE06's, less the 0.01 eV that the coupling takes from the gap in r²SCAN on this structure."]}, "run_times": {"this_property": ["HSE06 single point with band energies (10 atoms, 72 k-points, bands at 4 k-points): 23 s on 16 vCPUs (Intel Xeon).", "r²SCAN single point, 2 runs (10 atoms): 4 s (36 k-points) and 9 s (144 k-points) on 4 vCPUs (AMD EPYC).", "r²SCAN single point with band energies (10 atoms, 36 k-points, bands at 97 k-points): 10 s on 16 vCPUs (Intel Xeon).", "r²SCAN single point with band energies (10 atoms, 36 k-points, bands at 16 k-points): 11 s on 4 vCPUs (Intel Xeon).", "r²SCAN+SOC single point with band energies (10 atoms, 36 k-points, with a search for the band edges over many further k-points): 8 s on 16 vCPUs (AMD EPYC).", "Together these used 13 vCPU-minutes.", "Of these, the runs added for a study of the band edges with spin–orbit coupling (methods run: r²SCAN, r²SCAN+SOC) used 6.4 vCPU-minutes.", "A calculation may also rest on runs that weren't added for it."]}}